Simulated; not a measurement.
{"material": "amorphous SiO₂/largely crystalline HfO₂ with an oxide layer of 50% Rb and 50% Sr, at 10.9×10¹⁴ cations/cm²", "family": "thinner and thicker dipole layers between amorphous silica and largely crystalline hafnia", "design": {"dopant": "Rb", "codopant": "Sr", "share": 50, "cations": 12}, "added_cations_1e14_per_cm2": {"Rb": 5.44, "Sr": 5.44}, "method": "Learned potentials made this structure. NEP89 quenched the two films, and PET-MAD relaxed them, and then, with every mass set to 25 u, melted the middle of the stack at 5000 K, held it at 3200 K for 4.5 ps, cooled it to 1400 K in 9 ps and then to 100 K, and relaxed it. r²SCAN at 500 eV (PAW, Γ point, dipole correction) then relaxed it for up to 12 steps, towards 0.12 eV/Å. Atoms tagged 0 stayed where the potentials put them, and those tagged 2 moved as one body. The undoped stacks' and crystalline oxides' values were calculated beforehand in the DFT code, with the same PAW files. A threshold shift is the vacuum step of a blank, which is the same stack with a layer of HfO₂, less this stack's. The blank's layer has as many cations as this one. What HSE06 adds to the blank is taken from a blank with eight. No cell was tested for whether bonds still join the silica to the hafnia.", "check_against_measurements": "At this dose the method failed its check. With La, Al and Y, mean shifts from the blank were 0.37 V off, where predicting no shift gives 0.29, though the three came out in the measured order. From the stack with no layer, which wasn't the check's zero, they were 0.20 V off. The measured values were interpolated or scaled from other doses, and the other elements and quantities are unchecked at this one. No measured shift was compared for Rb. Measured with Sr alone, in other stacks: the most negative of five caps of unknown dose (Kirsch et al., Applied Physics Letters, 2008), whose shifts were 0.25 to 0.6 V in size (Sivasubramani et al., VLSI Symposium 2007).", "limits": "There is no silicon channel, gate metal or fixed charge, and the layer was put at the interface by hand. The potentials have no explicit long-range electrostatics. PET-MAD's energies favour large dipoles more than r²SCAN's do, so it probably exaggerates differences between layers. The slab's free faces can set its gap. The melt's height is fixed by an assumed volume for each oxide, which the added thickness mostly repeats.", "note": "This is one small glass. Its step scatters from glass to glass by 0.6 to 1.2 V, depending on the layer, so only the mean of many is a prediction. A state's shares are as the DFT code divides it among the atoms, and another division would give other shares.", "zero_of_the_shifts": "The blank only adds HfO₂ to HfO₂, which should shift nothing, yet its vacuum step lies 0.41 ± 0.05 V from that of the stack with no layer, for an unknown cause. So the zero of these shifts is unsure by about that much, and those from the blank were mostly more negative than the measured ones.", "threshold_shift_of_all_cells_V": {"mean": -2.36, "standard_error": 0.113, "cells": 120, "mean_from_the_stack_with_no_layer": -1.944}, "r2SCAN": {"vacuum_step_hafnia_less_silica_eV": 0.871, "slab_gap_eV": 3.357, "highest_filled_state_shares": {"O": 0.96, "Si": 0.0, "Hf": 0.04, "Rb": 0.0, "Sr": 0.0}, "lowest_empty_state_shares": {"O": 0.7, "Si": 0.23, "Hf": 0.0, "Rb": 0.05, "Sr": 0.02}, "threshold_shift_V": -2.649, "largest_force_left_eV_per_angstrom": 0.089, "dopants": {"Rb": {"effective_coordination_number": 6.15, "oxygen_bond_angstrom": 2.945, "share_of_its_oxygens_on_Si": 0.62, "share_of_its_oxygens_on_Hf": 0.38}, "Sr": {"effective_coordination_number": 5.53, "oxygen_bond_angstrom": 2.498, "share_of_its_oxygens_on_Si": 0.07, "share_of_its_oxygens_on_Hf": 0.93}}, "Si_O_Si_bridges": 47, "oxygens_on_one_Si": 3, "O_O_bonds": 0}, "structure_from_the_learned_potentials": {"cell_angstrom": [10.5, 10.5, 31.0], "elements": "O O O Si O O Si Si O O O O O O Si O O Si Si O O O Si O O Si Si Si Si O O O Si Si O O O O O O O O O Si O Si O O O O O O Si Si Si O Si O Si O Si O O Si O Si Si O O O O O O O Hf O O O Hf O O O Hf O O O O Hf Hf Hf O Hf Hf Hf O Hf Hf O Hf O Hf Hf O O O Hf Hf O O O O O Hf O O O Hf O O O Hf Hf O Hf O Hf Hf O O O O O O O O O Hf O O O O O O O O O O Rb Rb Sr O O O Sr Sr Rb O Rb O O Rb Sr Sr Rb Sr", "tags": "001010111011001110000110000011110101011110001100110011000111111100001100212122211211121222112121112111212212211112122212222121111112221122221212111111111111111111111", "positions_angstrom": [[1.993, 1.491, 9.05], [4.124, 2.274, 7.653], [2.108, 8.879, 12.531], [9.264, 4.665, 6.128], [8.682, 8.713, 10.085], [5.684, 2.677, 5.621], [4.888, 9.836, 9.667], [3.866, 4.061, 11.3], [8.252, 0.654, 10.604], [8.797, 4.752, 7.683], [7.218, 9.48, 12.146], [0.936, 5.719, 9.874], [2.145, 7.383, 8.113], [10.11, 0.345, 8.805], [6.659, 5.352, 10.934], [10.099, 8.857, 12.842], [2.476, 4.689, 11.855], [0.971, 0.713, 8.042], [4.201, 2.12, 6.047], [4.209, 0.537, 5.685], [8.827, 8.846, 6.138], [4.206, 2.709, 12.141], [8.721, 10.2, 9.39], [0.707, 1.694, 6.759], [6.186, 9.282, 6.118], [2.077, 8.446, 6.88], [9.853, 7.606, 6.448], [4.667, 9.713, 6.506], [4.961, 1.261, 11.905], [4.6, 8.167, 13.073], [7.676, 4.488, 11.876], [6.775, 4.806, 9.403], [0.854, 7.152, 9.077], [8.908, 3.484, 11.467], [7.365, 2.613, 7.752], [3.578, 3.585, 9.807], [4.688, 10.034, 8.094], [3.694, 9.17, 10.554], [0.716, 6.574, 12.384], [0.798, 8.225, 10.339], [3.97, 0.208, 12.66], [10.065, 7.369, 8.074], [2.804, 2.816, 5.474], [7.881, 3.848, 8.67], [5.086, 0.832, 10.341], [7.88, 0.64, 12.254], [1.689, 9.894, 7.485], [1.978, 3.761, 7.751], [10.385, 4.156, 11.782], [5.114, 5.089, 11.423], [3.549, 8.567, 6.205], [7.71, 10.076, 8.141], [3.702, 9.092, 12.207], [1.006, 5.274, 11.441], [2.926, 2.761, 8.62], [8.186, 3.61, 5.455], [1.425, 3.113, 6.366], [6.101, 8.81, 9.856], [9.862, 9.893, 14.211], [0.599, 0.374, 14.364], [7.279, 8.466, 10.904], [8.852, 2.169, 12.353], [8.533, 0.25, 13.737], [0.772, 8.174, 11.973], [9.304, 6.249, 5.712], [7.235, 2.443, 6.13], [7.643, 9.903, 6.531], [7.726, 0.898, 5.839], [8.829, 3.284, 9.86], [7.097, 6.874, 11.224], [0.268, 4.088, 5.795], [0.856, 7.983, 5.896], [8.289, 4.822, 25.492], [9.434, 8.32, 21.836], [1.745, 3.069, 25.116], [6.413, 1.376, 12.578], [8.287, 1.322, 25.488], [0.273, 10.07, 23.731], [9.66, 8.319, 24.017], [2.253, 2.117, 20.148], [2.382, 3.126, 17.717], [0.271, 3.071, 23.729], [5.352, 8.541, 19.42], [0.583, 4.935, 18.128], [1.514, 5.738, 20.9], [2.996, 10.077, 23.533], [4.108, 8.262, 21.774], [1.745, 10.07, 25.118], [1.746, 6.568, 25.112], [6.996, 6.569, 25.12], [8.768, 6.019, 16.735], [5.382, 2.857, 21.225], [4.412, 8.322, 24.015], [3.317, 10.079, 21.388], [3.04, 8.322, 25.484], [8.084, 10.176, 21.322], [10.209, 6.724, 20.887], [10.005, 3.28, 19.824], [6.992, 3.069, 25.117], [4.342, 10.351, 19.624], [1.615, 3.907, 19.582], [2.371, 5.33, 16.93], [0.597, 1.32, 25.544], [6.698, 8.838, 20.872], [3.04, 4.819, 25.483], [9.659, 1.32, 24.017], [3.384, 1.448, 18.365], [5.848, 8.323, 25.545], [5.521, 3.068, 23.727], [4.342, 1.283, 21.964], [3.233, 5.084, 19.177], [9.534, 1.259, 21.872], [9.082, 4.799, 18.239], [2.998, 6.571, 23.529], [5.415, 6.544, 19.825], [5.524, 6.571, 23.73], [4.407, 1.319, 24.017], [0.598, 4.822, 25.542], [0.122, 7.831, 19.241], [8.247, 10.07, 23.534], [6.995, 10.07, 25.117], [9.657, 4.82, 24.017], [8.29, 8.32, 25.49], [8.688, 3.102, 21.374], [0.599, 8.317, 25.543], [3.543, 6.288, 20.816], [1.785, 8.587, 18.553], [1.39, 4.835, 15.346], [1.805, 7.361, 16.878], [8.622, 10.324, 19.433], [9.464, 4.934, 21.924], [8.246, 6.57, 23.534], [0.274, 6.569, 23.723], [5.847, 4.82, 25.542], [7.012, 4.017, 20.811], [3.375, 7.78, 19.274], [4.41, 4.82, 24.013], [5.846, 1.319, 25.543], [2.993, 3.065, 23.53], [3.038, 1.321, 25.492], [4.511, 4.754, 21.808], [8.243, 3.073, 23.533], [1.68, 9.604, 20.522], [5.526, 10.071, 23.724], [9.464, 8.963, 15.464], [7.785, 3.389, 17.778], [6.32, 8.908, 17.8], [9.87, 2.719, 15.269], [3.264, 2.727, 14.979], [6.991, 6.354, 21.546], [1.921, 10.486, 17.897], [4.215, 5.179, 16.318], [4.636, 1.178, 16.904], [6.73, 1.191, 18.381], [0.26, 0.847, 19.72], [5.714, 6.053, 14.289], [4.931, 2.61, 19.351], [2.813, 9.624, 15.37], [7.038, 1.494, 21.133], [8.669, 6.165, 19.665], [6.257, 9.72, 14.996], [10.453, 6.708, 15.165], [5.563, 4.703, 18.199], [1.131, 1.219, 11.804], [8.624, 8.257, 17.866]]}, "structure_after_r2SCAN": {"cell_angstrom": [10.5, 10.5, 31.0], "elements": "O O O Si O O Si Si O O O O O O Si O O Si Si O O O Si O O Si Si Si Si O O O Si Si O O O O O O O O O Si O Si O O O O O O Si Si Si O Si O Si O Si O O Si O Si Si O O O O O O O Hf O O O Hf O O O Hf O O O O Hf Hf Hf O Hf Hf Hf O Hf Hf O Hf O Hf Hf O O O Hf Hf O O O O O Hf O O O Hf O O O Hf Hf O Hf O Hf Hf O O O O O O O O O Hf O O O O O O O O O O Rb Rb Sr O O O Sr Sr Rb O Rb O O Rb Sr Sr Rb Sr", "tags": "001010111011001110000110000011110101011110001100110011000111111100001100212122211211121222112121112111212212211112122212222121111112221122221212111111111111111111111", "positions_angstrom": [[1.993, 1.491, 9.05], [4.124, 2.274, 7.653], [2.08, 8.859, 12.465], [9.264, 4.665, 6.128], [8.666, 8.697, 10.058], [5.684, 2.677, 5.621], [4.898, 9.791, 9.655], [3.887, 4.031, 11.283], [8.242, 0.64, 10.591], [8.797, 4.752, 7.683], [7.168, 9.477, 12.09], [0.942, 5.708, 9.843], [2.145, 7.383, 8.113], [10.11, 0.345, 8.805], [6.679, 5.328, 10.952], [10.01, 8.766, 12.715], [2.497, 4.662, 11.804], [0.971, 0.713, 8.042], [4.201, 2.12, 6.047], [4.209, 0.537, 5.685], [8.827, 8.846, 6.138], [4.198, 2.644, 12.068], [8.722, 10.192, 9.394], [0.707, 1.694, 6.759], [6.186, 9.282, 6.118], [2.077, 8.446, 6.88], [9.853, 7.606, 6.448], [4.667, 9.713, 6.506], [4.974, 1.209, 11.877], [4.576, 8.061, 12.944], [7.721, 4.475, 11.868], [6.785, 4.804, 9.405], [0.854, 7.152, 9.077], [8.929, 3.45, 11.454], [7.365, 2.613, 7.752], [3.619, 3.598, 9.768], [4.688, 10.034, 8.094], [3.668, 9.144, 10.49], [0.725, 6.536, 12.333], [0.782, 8.226, 10.303], [3.986, 0.141, 12.611], [10.065, 7.369, 8.074], [2.804, 2.816, 5.474], [7.881, 3.848, 8.67], [5.128, 0.776, 10.319], [7.878, 0.622, 12.243], [1.689, 9.894, 7.485], [1.978, 3.761, 7.751], [10.414, 4.103, 11.711], [5.142, 5.041, 11.427], [3.549, 8.567, 6.205], [7.71, 10.076, 8.141], [3.676, 9.038, 12.14], [1.024, 5.234, 11.411], [2.926, 2.761, 8.62], [8.186, 3.61, 5.455], [1.425, 3.113, 6.366], [6.088, 8.732, 9.81], [9.762, 9.67, 14.16], [0.562, 0.043, 14.395], [7.264, 8.433, 10.881], [8.858, 2.132, 12.333], [8.532, 0.178, 13.694], [0.749, 8.13, 11.933], [9.304, 6.249, 5.712], [7.235, 2.443, 6.13], [7.643, 9.903, 6.531], [7.726, 0.898, 5.839], [8.824, 3.257, 9.841], [7.117, 6.85, 11.228], [0.268, 4.088, 5.795], [0.856, 7.983, 5.896], [7.815, 4.357, 25.139], [8.951, 7.877, 21.475], [1.271, 2.604, 24.763], [6.415, 1.369, 12.555], [7.813, 0.857, 25.134], [-0.201, 9.605, 23.377], [9.186, 7.854, 23.664], [1.788, 1.755, 19.752], [1.98, 2.712, 17.313], [-0.203, 2.606, 23.376], [4.883, 8.082, 19.034], [0.102, 4.463, 17.638], [1.042, 5.277, 20.53], [2.522, 9.612, 23.18], [3.682, 7.774, 21.432], [1.271, 9.605, 24.765], [1.272, 6.103, 24.758], [6.522, 6.104, 24.766], [8.25, 5.642, 16.402], [4.924, 2.402, 20.931], [3.938, 7.857, 23.661], [2.896, 9.592, 21.061], [2.566, 7.857, 25.131], [7.643, 9.716, 20.993], [9.736, 6.258, 20.581], [9.529, 2.873, 19.449], [6.518, 2.604, 24.763], [3.892, 9.89, 19.269], [1.13, 3.514, 19.166], [2.042, 4.959, 16.594], [0.123, 0.856, 25.191], [6.27, 8.398, 20.433], [2.566, 4.354, 25.129], [9.185, 0.855, 23.664], [2.946, 1.039, 18.051], [5.374, 7.858, 25.191], [5.047, 2.604, 23.373], [3.867, 0.819, 21.6], [2.757, 4.688, 18.791], [9.072, 0.812, 21.512], [8.612, 4.387, 17.888], [2.524, 6.106, 23.175], [4.941, 6.102, 19.472], [5.05, 6.106, 23.377], [3.933, 0.854, 23.663], [0.124, 4.358, 25.189], [-0.315, 7.357, 18.934], [7.773, 9.605, 23.18], [6.521, 9.605, 24.763], [9.183, 4.355, 23.664], [7.816, 7.855, 25.137], [8.215, 2.657, 21.028], [0.125, 7.852, 25.19], [3.07, 5.84, 20.488], [1.316, 8.18, 18.268], [1.116, 4.51, 14.958], [1.42, 6.953, 16.589], [8.198, 9.909, 19.096], [8.995, 4.477, 21.564], [7.772, 6.105, 23.181], [-0.2, 6.104, 23.369], [5.373, 4.355, 25.188], [6.546, 3.567, 20.442], [2.893, 7.358, 18.984], [3.936, 4.355, 23.659], [5.372, 0.854, 25.19], [2.519, 2.6, 23.176], [2.564, 0.856, 25.139], [4.051, 4.299, 21.443], [7.769, 2.608, 23.179], [1.226, 9.171, 20.23], [5.052, 9.606, 23.37], [9.211, 8.662, 15.286], [7.346, 2.957, 17.445], [5.829, 8.407, 17.387], [9.959, 2.306, 15.487], [3.17, 2.431, 14.755], [6.509, 5.907, 21.202], [1.488, 10.078, 17.619], [3.9, 4.842, 16.034], [4.243, 0.759, 16.618], [6.308, 0.783, 18.126], [-0.169, 0.425, 19.443], [5.72, 6.037, 14.526], [4.476, 2.161, 19.054], [2.772, 9.109, 15.295], [6.581, 1.039, 20.804], [8.203, 5.737, 19.326], [6.121, 9.665, 14.815], [10.082, 6.328, 14.977], [5.149, 4.236, 17.96], [1.123, 1.192, 11.971], [8.167, 7.85, 17.646]]}, "run_times": ["melt and quench of 2 cells with the learned potential PET-MAD, 64 runs (165 atoms): 2,137 to 5,387 s each on 4 vCPUs (AMD EPYC, Intel Xeon).", "r²SCAN relaxation, 121 runs (165 atoms): 129 to 1,321 s each on 16 vCPUs (AMD EPYC, Intel Xeon).", "HSE06 single point, 4 runs (165 atoms): 450 to 978 s each on 16 vCPUs (AMD EPYC, Intel Xeon)."]}